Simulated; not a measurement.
{"formula": "CrMn2Co3", "space_group": "Cmmm", "property": "orbital make-up of the electronic states", "method": {"name": "r²SCAN, with Löwdin's projections of the states", "program": "our DFT code", "known_error": "In our tests on 61 crystals, our DFT code and VASP agreed within 0.05 eV on a centre and 1 point on a share nine times in ten, but another choice of orbitals often changes a share by 10 to 60% of itself, and typically moves a centre by 0.1 eV, or by 0.3 for an early metal's d and 0.7 for a metal's p."}, "notes": ["Our DFT code projects the states on free atoms' orbitals, made orthogonal by Löwdin's method, and our own script averages over energy, so counts and shares are approximate.", "A shell's centre is the mean energy of the middle 80% of its filled states, over all its element's atoms, and its marks are the means around their 10% and 90% points. Its count includes its share of the bonds, so a formally empty shell has one too.", "Energies are from the Fermi level, and states are counted down to −12 eV, or −17 for Cr 3d. A shell may have gaps between its marks, so its centre is a mean and needn't be a level. Weight in a distant band can pull a mark far out, and the centre too.", "Densities of states are of both spins, and are converged to about 5%, except beside narrow peaks and in dips. Those at the Fermi level are averaged over about 0.1 eV, so beside a steep edge they take in its tail.", "The rest of the states lies in shells that aren't named, such as most elements' outer s, or in no orbital, as between the atoms. Most metals' empty p shells aren't projected on, so their neighbours' counts and shares take in part of that weight.", "The remaining notes are on the crystal's structure and ground state.", "r²SCAN puts the magnetic metals Cr, Fe and Co too low in energy beside many of their compounds, so one that has been made can seem unstable, most of all where that element is among its competing phases.", "r²SCAN can give a metal moments that are too large, or that the real one lacks, and can choose the wrong order.", "r²SCAN's large moments on Mn made several metals' volumes over 5% too large in our tests."], "structure": {"cell": {"a": 4.013, "b": 12.032, "c": 5.72}, "sites": [["Cr", "4i", 0, 0.3324, 0], ["Mn", "2a", 0, 0, 0], ["Mn", "2d", 0, 0, 0.5], ["Mn", "4j", 0, 0.3333, 0.5], ["Co", "4l", 0, 0.5, 0.2431], ["Co", "8n", 0, 0.1681, 0.2423]], "relaxed_in": "r²SCAN", "starting_structure": "a calculated one from the Alexandria database"}, "values": {"filled_shells": {"Cr 3d": {"electrons_per_atom": 5.2, "centre_eV": -2.08, "lower_mark_eV": -4.3, "upper_mark_eV": -0.4}, "Mn 3d": {"electrons_per_atom": 5.7, "centre_eV": -2.21, "lower_mark_eV": -4.3, "upper_mark_eV": -0.7}, "Co 3d": {"electrons_per_atom": 7.8, "centre_eV": -2.11, "lower_mark_eV": -4.0, "upper_mark_eV": -0.8}}, "states_at_the_fermi_level_per_eV_per_atom": 0.54, "mean_states_per_eV_per_atom_in_ranges_from_the_fermi_level": {"−1.5 to 0 eV": 1.79, "−0.3 to 0 eV": 0.65, "0 to 0.3 eV": 0.59, "0 to 1.5 eV": 0.59}, "shares_at_the_fermi_level_percent": {"Cr 3d": 36, "Co 3d": 27, "Mn 3d": 23, "the rest": 14}, "states_at_the_fermi_level_per_eV_per_atom_of_its_element": {"Cr 3d": 1.17, "Mn 3d": 0.37, "Co 3d": 0.29}}, "ground_state": {"method": "r²SCAN", "program": "our DFT code", "energy_above_hull_meV_per_atom": 107, "magnetic_order": "ferromagnetic"}, "notes_on_the_results": {"notes": ["Within 1.5 eV of the Fermi level the density of states, per eV and atom and averaged over about 0.1 eV, is highest (2.98) at −1.40 eV. It stays above half of that from −1.93 to −0.63 eV, which reaches beyond those 1.5 eV. Within 1.5 eV of the Fermi level it is lowest (0.42) at +1.00 eV."]}, "run_times": {"this_property": ["Our DFT code, r²SCAN single point with density of states (12 atoms, 486 k-points, 3,468-point k-mesh for the density of states, spin-polarised): 3.2 min on 16 vCPUs (Intel Xeon)."]}}